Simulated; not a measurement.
{"formula": "Cs2ZnOs(CN)6", "space_group": "Fm-3m", "property": "spin–orbit splittings at the band edges", "method": {"name": "r²SCAN with spin–orbit coupling", "program": "dft", "known_error": "In our tests on 11 semiconductors with no atom heavier than tellurium, r²SCAN's split-off energies were typically 5% under the measured ones (in Carrier and Wei, arXiv:cond-mat/0403409), while its gaps are usually too narrow, and its spin splittings have had only one test against measurement (Sakano et al., arXiv:1205.3005)."}, "notes": ["The bands, and so the gap, were made self-consistent with spin–orbit coupling, with no atom moved.", "The crystal has an inversion, which with time reversal keeps every level twofold, so no band's spins are split.", "The remaining notes are on the crystal's structure and ground state.", "The gap in r²SCAN is typically 20 to 30% too narrow, by our tests.", "With spin–orbit coupling a gap in r²SCAN is usually too narrow, so it needn't be nearer the real one than the gap without."], "values": {"r²SCAN_gap_without_the_coupling_eV": 4.68, "r²SCAN_gap_with_the_coupling_eV": 4.49, "valence_top_at": "X", "conduction_bottom_at": "L", "valence_spin_splitting_meV": 0, "valence_spin_splitting_coefficient_α_eV_Å": 0, "conduction_spin_splitting_meV": 0, "conduction_spin_splitting_coefficient_α_eV_Å": 0}, "structure": {"cell": {"a": 10.614}, "sites": [["Cs", "8c", 0.25, 0.25, 0.25], ["Zn", "4a", 0, 0, 0], ["Os", "4b", 0.5, 0.5, 0.5], ["C", "24e", 0.31, 0, 0], ["N", "24e", 0.2, 0, 0]], "relaxed_in": "r²SCAN", "starting_structure": "a calculated one from the Materials Cloud three-dimensional crystals database, as copied in the data set Massive Atomic Diversity"}, "ground_state": {"method": "r²SCAN", "program": "dft", "energy_above_hull_meV_per_atom": 0, "magnetic_order": "none"}, "notes_on_the_results": {"notes": ["Without the coupling, the conduction edge at L has three levels within 212 meV. With it, the second pair of levels there lies 210 meV higher than the first, and the third 216 meV higher. The closest fit to one threefold level has a split-off energy of 9.0 meV. That doesn't count as a value, since unrelated levels can fit so small an energy by chance.", "Without the coupling, the valence edge isn't a threefold level that lies clear of the other bands, so it gets no split-off energy."]}, "run_times": {"this_property": ["r²SCAN+SOC single point with band energies (16 atoms, 3×3×3 k-mesh, with a search for the band edges over many further k-points): 10 s on 16 vCPUs (AMD EPYC)."]}}